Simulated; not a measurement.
{"formula": "NiCoSb2S2", "space_group": "P2_1", "property": "Bader charges", "method": {"name": "r²SCAN, with Bader's analysis of the density", "program": "our DFT code", "known_error": "In our tests on over 100 crystals, our DFT code's and VASP's mean charges of an element differed by 0.01 e in the median, and by about 0.3 e at most, in perchlorates, where our DFT code's match a calculation with all the electrons."}, "notes": ["A Bader charge is not an oxidation state: in a salt it's usually smaller, and in an alloy it also counts how the atoms share the space.", "Our own script averages the atoms' charges, and gives any maximum of the density on a bond between two like atoms of a non-metal or metalloid to those atoms.", "Electrons between the atoms, as in an electride, count as an atom's unless the density has a maximum there.", "The values leave out spin–orbit coupling.", "The remaining notes are on the crystal's structure and ground state.", "r²SCAN can give a metal moments that are too large, or that the real one lacks, and can choose the wrong order."], "values": {"mean_charges_e": {"Ni": 0.2, "Co": 0.24, "Sb": 0.6, "S": -0.82}, "mean_basin_volumes_Å3": {"Ni": 12.0, "Co": 11.6, "Sb": 20.6, "S": 19.0}}, "structure": {"cell": {"a": 5.905, "b": 5.903, "c": 5.901, "beta": 89.97}, "sites": [["Ni", "2a", 0.0175, 0, 0.2324], ["Co", "2a", 0.4843, 0.0338, 0.7333], ["Sb", "2a", 0.1299, 0.3937, 0.3744], ["Sb", "2a", 0.3781, 0.6462, 0.8781], ["S", "2a", 0.1247, 0.1356, 0.8661], ["S", "2a", 0.385, 0.8959, 0.3733]], "relaxed_in": "r²SCAN", "starting_structure": "a calculated one from the Materials Project"}, "ground_state": {"method": "r²SCAN", "program": "our DFT code", "energy_above_hull_meV_per_atom": 20, "magnetic_order": "ferromagnetic"}, "run_times": {"this_property": ["Our DFT code, r²SCAN single point with Bader charges (12 atoms, 432 k-points, spin-polarised): 1.9 min on 16 vCPUs (AMD EPYC)."]}}